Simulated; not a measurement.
{"formula": "AlNbO4", "space_group": "C2/m", "property": "point defect", "of": {"defect": "W on Nb's site"}, "method": {"name": "r²SCAN supercell at one k-point, searched from several starting structures in PBEsol, relaxed in VASP, given its energies by single points in our DFT code, corrected for its size, and set against HSE06's band edges", "program": "VASP 6.6.1 for the supercells' structures, with our DFT code for their energies, our DFT code for the band edges and the permittivity, our DFT code for the search for higher spins, and pydefect 0.10.1 for the correction", "known_error": "Twenty donors' levels were 0.15 eV from measured ones on average, but the seven deeper than 0.1 eV were 0.4 off and the worst 1.4; formation energies were 0.5 eV off for Schottky and Frenkel pairs, nearly all in halides, and a like calculation of neutral oxygen vacancies was 0.8 eV off. All those tests but the oxygen vacancies' had VASP's energies for the supercells, and not our DFT code's. For those energies the cells weren't relaxed again in our DFT code, which would usually change the energies only slightly. A capture's relaxation and emission peak are more sensitive to that."}, "notes": ["Charges from +1 to −1 were calculated, in a supercell of 96 atoms whose images lie 10.0 Å apart. There, at one mean-value k-point, away from Γ, VASP relaxed eleven defect structures with PBEsol, and then, with r²SCAN, the best at each charge that the defect held. A relaxation stops, often at its first step in the second functional, once it is predicted to gain under 4 meV more in the first or 8 meV in the second, and that gain is counted. One that runs out of steps may have up to 50 meV left. The size correction (after Kumagai and Oba) uses a static permittivity of 8.0 to 14.4 by axis.", "Only the nearest neighbours are listed, so longer bonds may be left out. In such a compound of Nb, HSE06's gap may be too wide as well as too narrow, and the levels' depths err with it. The edges' error also passes into the formation energies of charged states, and of those with a shallow or localised carrier.", "Spin–orbit coupling is left out, though it is strong in the 5d shell of W, so any level or spin that involves that shell is less sure.", "The remaining notes are on the crystal's structure and ground state.", "A crystal with this formula and space group has been made, but this one began from another, predicted structure, and needn't have the same arrangement of atoms.", "In a wide-gap oxide of Ti, V, Nb, Ta, Mo or W, the gap in r²SCAN is typically 0 to 15% below the measured edge of absorption, by our tests."], "caution": "Some of these results are doubtful; see the notes after them.", "values": {"host_band_gap_eV": 4.67, "stable_charges": null, "transition_levels": [{"charges": "+1/0", "above_valence_band_eV": 3.55, "below_conduction_band_eV": 1.12}], "formation_energy_with_fermi_level_at_valence_band_top_eV": {"+1": -2.75, "0": 0.8}, "formation_energy_with_fermi_level_in_mid_gap_eV": -0.41, "growth_for_these_energies": {"favours_the_defect": "most", "chemical_potentials_from_elements_at_0_K_eV": {"W": -0.04, "Nb": -2.12}, "in_equilibrium_with": ["the phases into which the crystal would decompose, in its place", "solid Nb₂O₅ from the Materials Project", "solid Nb₉WO₂₅ (structure by analogy)"]}, "unpaired_electrons": {"+1": 0, "0": 1}, "capture_of_a_carrier": {"charge_before": 0, "captures": "hole", "zero_phonon_line_eV": 3.55, "relaxation_energy_eV": 0.93, "mean_phonon_energy_meV": 91, "huang_rhys_factor": 10.3, "classical_barrier_to_nonradiative_capture_eV": 1.84, "emission_peak_if_radiative_eV": 2.62, "emission_width_at_300_K_eV": 0.7}}, "structure": {"cell": {"a": 11.828, "b": 3.769, "c": 6.611, "beta": 105.91}, "sites": [["Al", "4i", 0.0994, 0, 0.1814], ["Nb", "4i", 0.1905, 0, 0.7521], ["O", "4i", 0.0624, 0, 0.8778], ["O", "4i", 0.1291, 0, 0.4748], ["O", "4i", 0.2659, 0, 0.1721], ["O", "4i", 0.3651, 0, 0.8056]], "relaxed_in": "r²SCAN", "starting_structure": "a calculated one from the Materials Project"}, "ground_state": {"method": "r²SCAN", "program": "our DFT code", "energy_above_hull_meV_per_atom": 51, "magnetic_order": "none"}, "notes_on_the_results": {"notes": ["Aligned by the mean electrostatic potential, HSE06's valence-band top lies 0.77 eV below r²SCAN's, and its conduction-band bottom 0.38 eV above r²SCAN's, whose gap is 3.52 eV with the supercell's settings. Unless it is said below, a deep level stays put while those edges move, so its depth changes by that edge's shift.", "The formation energies and levels are from single points in our DFT code with r²SCAN, at the same k-point, on the structures that VASP relaxed: the perfect cell's and the defect's at charges of +1, 0 and −1. The elements' energies are our DFT code's too, as the chemical potentials are. The structures, the spins, the orbitals that decide which states count and the relaxation that follows a capture are VASP's. So are r²SCAN's own gap and band edges above, and the energy by which the perfect crystal traps a carrier, which therefore compares only roughly with the energies here.", "At a charge of +1, it has 5 O at 1.74 to 1.93 Å, where Nb had 5 O at 1.78 to 2.00 Å. At a charge of 0, with one unpaired electron and 77% of the atoms' spin on one W, it has 5 O at 1.74 to 1.96 Å, where Nb had 5 O at 1.78 to 2.00 Å.", "These energies put the crystal 24 meV per atom above its competing phases of other formulas, which is within the functional's error, so it is taken as level with them, which narrows the chemical potentials' range or fixes them.", "Where a closed shell's last filled and first empty orbitals lay close in energy and were at least partly localised, our DFT code relaxed it in r²SCAN both without spin and as a triplet. For the charge of −1, where they lay 0.24 eV apart, the triplet puts an electron into the conduction band, and so isn't counted as a state of the defect; its total energy is 0.17 eV lower than the closed shell's. With the true, wider gap the defect might hold such a triplet, so the spin at −1 is unsure in r²SCAN. No state with opposed spins and no net moment was sought.", "For the charge of −1 the higher spin is passed over only for how its spread carriers are counted. With the true, wider gap the defect might hold them otherwise than in r²SCAN, and that spin might then be the lower. So the energy at a charge of −1 turns on that, and isn't settled. That leaves the list of stable charges unsettled.", "At a charge of 0 the defect can capture a hole from the valence-band top, which frees 3.55 eV. The atoms then move, by 1.4 amu^½ Å in mass-weighted distance, and give 0.93 eV to phonons, so the emission peaks at 2.62 eV. Of that relaxation, 0.33 eV is the correction for the cell's size, mostly for the ions' polarisation beyond it. The motion and its forces are only those within the cell. By the forces that set off that motion, the phonons' mean energy is 91 meV, and so the Huang–Rhys factor is 10. That makes the band 0.68 eV wide at half its height in the cold, and 0.70 eV at 300 K. The two states' parabolas cross 1.8 eV up, which is the classical barrier to capture without light. Any error in HSE06's gap passes into these energies. Stiff modes rule the phonons' mean energy, so the Huang–Rhys factor is a lower bound. This isn't the light of a transition within W's own d or f shells, which wasn't calculated. The hole is taken from its band's edge, though by this method it first traps itself in this crystal, by 0.95 eV, which would lower the zero-phonon line by as much. In our tests in GaN, this method's emission peaks were 0.15 to 0.9 eV too low.", "Where W has a partly filled d or f shell, its levels are less sure, since r²SCAN misplaces such a shell. At a charge of −1 the extra electrons spread widely from each of the search's usual starting structures that settled in PBEsol, whose conduction band lies too low. So four distorted starting structures were relaxed again at a k-point where that band lies 0.21 eV higher. None gave a settled structure with those electrons localised in the gap. A DX centre isn't ruled out.", "This method gives each carrier all of its band edge's move from r²SCAN to HSE06, or none of it, though a carrier may really take a part. Carriers in a wide orbital are given all of it, which raises the calculated state by 0.8 eV at a charge of −1, and may be too much. So the energy at a charge of −1 turns on that, and isn't settled.", "These numbers aren't settled, and are only for information. The charges that came out stable are +1 and 0. With the Fermi level at the valence-band top, the formation energy came out at 6.09 eV at a charge of −1.", "O₂ is taken as no richer than at 1000 K and 1 bar, and all else is at 0 K. With the Fermi level less than 2.75 eV above the valence-band top its energy is below zero, so it would form until it had pushed the Fermi level back.", "The remaining notes are on the crystal's structure and ground state.", "The crystal lies 51 meV per atom above another structure of this formula, one from the Materials Project in space group C2/m too but with its atoms arranged differently."]}, "run_times": {"this_property": ["Our DFT code, r²SCAN single point (12 atoms, 72 k-points): 9 s on 4 vCPUs (AMD EPYC).", "Our DFT code, HSE06 single point with band energies (12 atoms, 36 k-points, bands at 4 k-points): 29 s on 16 vCPUs (AMD EPYC).", "Our DFT code, r²SCAN single point with band energies (12 atoms, 128 k-points, bands at 4 k-points): 12 s on 4 vCPUs (AMD EPYC).", "Our DFT code, r²SCAN DFPT Γ-point phonons, permittivity and Born charges with their ground state (12 atoms, 72 k-points, further k-points of its own for the field's response): 18 s on 16 vCPUs (AMD EPYC).", "pydefect, finite-size charge corrections, 14 runs: 2 to 3 s each on 4 vCPUs (AMD EPYC), summing to 33 s.", "Our DFT code, r²SCAN relaxation of a supercell's atoms, to compare its spins, 2 runs (96 atoms, 1 k-point, 4 steps): 2.1 min and 3.9 min (spin-polarised) on 4 vCPUs (Intel Xeon).", "Our DFT code, r²SCAN single point, 4 runs (96 atoms, 1 k-point): from 18 s to 75 s (spin-polarised) on 4 vCPUs (Intel Xeon), summing to 2.6 min.", "Its runs, timed or not, include those on the perfect crystal, and any on an element, but not those behind its hull of competing phases."]}}